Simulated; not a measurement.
{"series": "Single impacts of F on Si(100)-(2×1), with one Br on each dimer atom, along the normal, aimed at a point 0.1 Å from the highest Si atom", "what_changes": "the impact's energy", "about": "These values are gathered from the members' own records, and the series may have further members that aren't given here. A pair of members is compared in the methods that have both. The methods disagree on it if two put it in opposite orders, each by more than any stated margin, and it's otherwise too close to tell if one is within that margin. Signs are counted likewise. A percentage is null where the mean size is within the margin. Agreement between methods doesn't show that they're right.", "quantities": [{"quantity": "the share of its energy that the projectile takes away, in %", "methods_and_checks": ["Each value is from one trajectory of a neutral atom into a slab at rest, by Born–Oppenheimer dynamics in VASP in the functional that is named. It hasn't been checked against measurements. The periodic cells are small, which can change what leaves and the damage. Such cells were tested against much larger ones with Ar, on a learned potential. Where either cell lost an atom off its top, both lost as many in about 70%. The counts of broken bonds differed by 28% of their mean. Bonds are judged by distance."], "members": [{"member": "5 eV", "note": "In r²SCAN: The F is reflected, and keeps 2.42 eV (48.4% of its energy). Nothing else leaves within 541 fs. No bond is left broken or new.", "r²SCAN": 48.4}, {"member": "25 eV", "note": "In r²SCAN: The F stays, and once relaxed lies 1.4 Å above the host's top, bonded to 1 Si (1.61 Å). Knocked off the top: Br. Once relaxed, the slab's remaining atoms are within 0.2 Å of their places, and no bond between them is broken or new. Its own record lists a doubt.", "r²SCAN": 0.0}]}, {"quantity": "the projectile's greatest depth beneath the host's highest atom, in Å", "methods_and_checks": ["Each value is from one trajectory of a neutral atom into a slab at rest, by Born–Oppenheimer dynamics in VASP in the functional that is named. It hasn't been checked against measurements."], "members": [{"member": "5 eV", "r²SCAN": -3.18}, {"member": "25 eV", "note": "Its own record lists a doubt.", "r²SCAN": 0.21}]}, {"quantity": "the greatest kinetic energy of any of the slab's atoms, in eV", "methods_and_checks": ["Each value is from one trajectory of a neutral atom into a slab at rest, by Born–Oppenheimer dynamics in VASP in the functional that is named. It hasn't been checked against measurements."], "members": [{"member": "5 eV", "r²SCAN": 1.97}, {"member": "25 eV", "note": "Its own record lists a doubt.", "r²SCAN": 8.69}]}, {"quantity": "the potential energy at the step with the greatest force on the projectile, in eV", "methods_and_checks": ["Single points in VASP on structures from one r²SCAN trajectory for each member, counted from the slab at rest and the projectile far away. All the methods share those structures, and what an impact leaves is partly chance, so their agreement doesn't make a jump between members a trend. No such energy has been checked against a measurement."], "members": [{"member": "5 eV", "r²SCAN": 2.8, "r²SCAN+rVV10": 2.73, "PBEsol": 2.02, "RPBE": 2.93}, {"member": "25 eV", "note": "Its own record lists a doubt.", "r²SCAN": 11.85, "r²SCAN+rVV10": 11.77, "PBEsol": 11.02, "RPBE": 12.26}], "agreement": {"margin": 0.2, "all methods": {"on_each_member's_sign": {"agree": 2, "disagree": 0}, "on_each_pair's_order": {"agree": 1, "disagree": 0}}, "r²SCAN+rVV10 against r²SCAN": {"on_each_member's_sign": {"agree": 2, "disagree": 0}, "on_each_pair's_order": {"agree": 1, "disagree": 0}, "mean_difference": -0.075, "mean_absolute_difference_as_percent_of_the_mean_size": 1.0, "mean_absolute_difference_in_changes_between_members_as_percent_of_their_mean_size": 0.1}, "PBEsol against r²SCAN": {"on_each_member's_sign": {"agree": 2, "disagree": 0}, "on_each_pair's_order": {"agree": 1, "disagree": 0}, "mean_difference": -0.805, "mean_absolute_difference_as_percent_of_the_mean_size": 11.0, "mean_absolute_difference_in_changes_between_members_as_percent_of_their_mean_size": 0.6}, "RPBE against r²SCAN": {"on_each_member's_sign": {"agree": 2, "disagree": 0}, "on_each_pair's_order": {"agree": 1, "disagree": 0}, "mean_difference": 0.27, "mean_absolute_difference_as_percent_of_the_mean_size": 3.7, "mean_absolute_difference_in_changes_between_members_as_percent_of_their_mean_size": 3.1}}}]}